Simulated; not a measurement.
{"formula": "YInTe2", "space_group": "R3m", "property": "orbital make-up of the electronic states", "method": {"name": "r²SCAN+rVV10, with Löwdin's projections of the states", "program": "our DFT code", "known_error": "In our tests on 61 crystals, our DFT code and VASP agreed within 0.05 eV on a centre and 1 point on a share nine times in ten, but another choice of orbitals often changes a share by 10 to 60% of itself, and typically moves a centre by 0.1 eV, or by 0.3 for an early metal's d and 0.7 for a metal's p."}, "notes": ["Our DFT code projects the states on free atoms' orbitals, made orthogonal by Löwdin's method, and our own script averages over energy, so counts and shares are approximate.", "A shell's centre is the mean energy of the middle 80% of its filled states, over all its element's atoms, and its marks are the means around their 10% and 90% points. Its count includes its share of the bonds, so a formally empty shell has one too.", "Energies are from the valence-band top, and states are counted down to −17 eV. A shell may have gaps between its marks, so its centre is a mean and needn't be a level. Weight in a distant band can pull a mark far out, and the centre too.", "The shares of the highest filled and the lowest empty state are means over any states that are degenerate with them. Those within 0.3 eV can differ, since a flatter band nearby can outweigh that state.", "The rest of the states lies in shells that aren't named, such as most elements' outer s, or in no orbital, as between the atoms. Most metals' empty p shells aren't projected on, so their neighbours' counts and shares take in part of that weight.", "The d shell of Y is wide enough to take in part of the neighbours' states, so its weight in the filled states can be too high.", "These states are calculated without spin–orbit coupling, which would split In 5p and Te 5p, and could mix or swap the make-up of the band edges."], "caution": "The crystal's structure or ground state is in some doubt; see the notes after the results.", "structure": {"cell": {"a": 4.347, "c": 24.702}, "sites": [["Y", "3a", 0, 0, 0], ["In", "3a", 0, 0, 0.1684], ["Te", "3a", 0, 0, 0.4059], ["Te", "3a", 0, 0, 0.5943]], "relaxed_in": "r²SCAN+rVV10", "starting_structure": "a calculated one from the Alexandria database"}, "values": {"filled_shells": {"Y 4d": {"electrons_per_atom": 1.9, "centre_eV": null, "lower_mark_eV": null, "upper_mark_eV": -1.8}, "In 5s": {"electrons_per_atom": 1.9, "centre_eV": -4.26, "lower_mark_eV": -6.1, "upper_mark_eV": -1.5}, "In 5p": {"electrons_per_atom": 1.1, "centre_eV": null, "lower_mark_eV": null, "upper_mark_eV": -2.5}, "Te 5s": {"electrons_per_atom": 1.7, "centre_eV": -11.63, "lower_mark_eV": -12.0, "upper_mark_eV": -10.3}, "Te 5p": {"electrons_per_atom": 4.5, "centre_eV": -3.15, "lower_mark_eV": -5.0, "upper_mark_eV": -1.8}}, "shares_within_0.3_eV_of_the_valence_band_top_percent": {"Te 5p": 62, "In 5s": 30, "Y 4d": 3, "Te 5s": 2, "In 5p": 1, "the rest": 1}, "shares_within_0.3_eV_of_the_conduction_band_bottom_percent": {"Y 4d": 74, "In 5p": 14, "Te 5p": 5, "In 5s": 1, "Te 5s": 1, "the rest": 5}, "shares_of_the_highest_filled_state_percent": {"Te 5p": 65, "In 5s": 32, "Te 5s": 1, "the rest": 1}, "shares_of_the_lowest_empty_state_percent": {"Y 4d": 79, "In 5p": 14, "Te 5p": 2, "Te 5s": 1, "the rest": 5}}, "ground_state": {"method": "r²SCAN+rVV10", "program": "our DFT code", "energy_above_hull_meV_per_atom": 43, "magnetic_order": "none"}, "notes_on_the_results": {"notes": ["Part of Y 4d lies far down, among the s bands, which pull its lower mark down to −9.9 eV, and can pull its centre too, which comes out at −3.63 eV, so neither is given as a value.", "Part of In 5p lies far down, among the s bands, which pull its lower mark down to −11.7 eV, and can pull its centre too, which comes out at −5.00 eV, so neither is given as a value.", "The remaining notes are on the crystal's structure and ground state.", "Another structure of this formula, one built by analogy with a form of TlYTe₂, in space group R-3m, lies 24 meV per atom below the crystal.", "In r²SCAN+rVV10, a gap as narrow as this crystal's is often half the real one, or less."]}, "run_times": {"this_property": ["Our DFT code, r²SCAN+rVV10 single point with density of states (4 atoms, 8×8×8 k-mesh, 15×15×15 k-mesh for the density of states): 17 s on 16 vCPUs (AMD EPYC)."]}}